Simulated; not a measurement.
{"formula": "Ge3Si13", "space_group": "P1", "property": "point defect", "of": {"defect": "N on Ge's site", "site": ["Ge", "1a", 0, 0, 0]}, "method": {"name": "DD-RSH-CAM supercell at one k-point, with the atoms held where r²SCAN left them after a search in PBEsol, and corrected for its size", "program": "VASP 6.6.1, with our DFT code for the band gap and the permittivities, and pydefect 0.10.1 for the correction", "known_error": "Seventeen donors' levels were 0.19 eV from measured ones on average, but the six deeper than 0.1 eV were 0.4 off and the worst 1.7."}, "notes": ["Only the nearest neighbours are listed, so longer bonds may be left out."], "caution": "Some of these results are doubtful; see the notes after them.", "values": {"host_band_gap_eV": 1.04, "stable_charges": [1, 0, -1], "transition_levels": [{"charges": "+1/0", "above_valence_band_eV": 0.1, "below_conduction_band_eV": 0.94}, {"charges": "0/-1", "above_valence_band_eV": 0.81, "below_conduction_band_eV": 0.23}]}, "structure": {"cell": {"a": 6.714, "b": 10.254, "c": 10.255, "alpha": 81.78, "beta": 70.9, "gamma": 83.74}, "sites": [["Ge", "1a", 0, 0, 0], ["Ge", "1a", 0.0008, 0.3736, 0.8759], ["Ge", "1a", 0.3724, 0.6059, 0.046], ["Ge", "1a", 0.5001, 0.8155, 0.062], ["Ge", "1a", 0.8728, 0.6735, 0.3581], ["Ge", "1a", 0.8739, 0.5506, 0.7305], ["Si", "1a", 0.0004, 0.2499, 0.2506], ["Si", "1a", -0.0003, 0.8787, 0.3754], ["Si", "1a", 0.0002, 0.755, 0.7478], ["Si", "1a", 0.0025, 0.498, 0.4966], ["Si", "1a", 0.3723, 0.8614, 0.2995], ["Si", "1a", 0.3725, 0.7369, 0.6708], ["Si", "1a", 0.3736, 0.1109, 0.5464], ["Si", "1a", 0.3746, 0.2329, 0.1717], ["Si", "1a", 0.3747, 0.4839, 0.4215], ["Si", "1a", 0.378, 0.9884, 0.9176], ["Si", "1a", 0.3794, 0.3597, 0.7941], ["Si", "1a", 0.4931, 0.6882, 0.4384], ["Si", "1a", 0.4962, 0.5636, 0.8082], ["Si", "1a", 0.499, 0.0631, 0.3134], ["Si", "1a", 0.5004, 0.1896, 0.9363], ["Si", "1a", 0.5008, 0.3127, 0.5613], ["Si", "1a", 0.5001, 0.4338, 0.1894], ["Si", "1a", 0.5002, 0.9393, 0.6854], ["Si", "1a", 0.8718, 0.1713, 0.857], ["Si", "1a", 0.8725, 0.0487, 0.2369], ["Si", "1a", 0.8722, 0.4203, 0.1126], ["Si", "1a", 0.8748, 0.2968, 0.4835], ["Si", "1a", 0.8739, 0.9249, 0.6084], ["Si", "1a", 0.8776, 0.7947, 0.982], ["Si", "1a", 0.9948, 0.6234, 0.1228], ["Si", "1a", 0.9994, 0.1264, 0.6239]], "relaxed_in": "r²SCAN", "starting_structure": "a calculated one from the Open Quantum Materials Database"}, "ground_state": {"method": "r²SCAN", "program": "our DFT code", "energy_above_hull_meV_per_atom": 5, "magnetic_order": "none"}, "notes_on_the_results": {"notes": ["Charges from +1 to −1 were calculated, in a supercell of 64 atoms whose images lie 10.3 Å apart. There, at one mean-value k-point, away from Γ, VASP relaxed 13 defect structures with PBEsol, and then, with r²SCAN, the best at each charge that the defect held. A relaxation stops, often at its first step in the second functional, once it is predicted to gain under 4 meV more in the first or 8 meV in the second, and that gain is counted. One that runs out of steps may have up to 50 meV left. The size correction (after Kumagai and Oba) uses a static permittivity of 12.2. Of three sites it is on the one that is lowest at a charge of +1, by 0.01 and 0.10 eV in PBEsol. Its other charges were started only there, and on another site its levels may differ. Of the six sites that Ge has, only three were calculated.", "VASP then ran DD-RSH-CAM on three of the defect's structures and on the perfect cell, with the atoms held. Those are the states that were stable in r²SCAN or might become so, and the hybrid hasn't tested any other charge. The valence-band top is the perfect cell's highest level, moved by r²SCAN's step from its k-point to the true top, and the gap of 1.0 eV is DD-RSH-CAM's by our DFT code. DD-RSH-CAM's share of exact exchange falls from 100% at short range to 8% at long range, which is the inverse of the crystal's electronic permittivity, and is half way between at 0.4 Å.", "As the Fermi level rises through the gap, the defect's charge goes from +1 to 0, then −1. (+1/0) lies 0.10 eV above the valence-band top and 0.94 eV below the conduction-band bottom. (0/−1) lies 0.81 eV above the valence-band top and 0.23 eV below the conduction-band bottom.", "Counting from the valence-band top, the study from r²SCAN's energies, in HSE06's gap of 1.1 eV, has (+1/0) at 0.08 eV; (0/−1) at 0.84 eV. That puts (+1/0) 1.03 eV and (0/−1) 0.26 eV below HSE06's conduction-band bottom.", "At a charge of +1, it has 4 Si at 2.00 to 2.06 Å, where Ge had 4 Si at 2.40 Å. At a charge of 0, with one unpaired electron and 59% of the atoms' spin on one Si, it has 3 Si at 1.84 Å, where Ge had 4 Si at 2.40 Å (of which 1 Si is now 3.17 Å away), and lies 0.6 Å off the site. At a charge of −1, it has 3 Si at 1.83 Å, where Ge had 4 Si at 2.40 Å (of which 1 Si is now 3.07 Å away), and lies 0.8 Å off the site.", "The level (+1/0) lies so near the valence-band top that the charge +1 may not be stable.", "The remaining notes are on the crystal's structure and ground state.", "At its size, the gap in r²SCAN is typically 20 to 40% too narrow, by our tests, and can be under half the real one."]}, "run_times": {"this_property": ["Our DFT code, r²SCAN DFPT permittivity and Born charges with their ground state (32 atoms, 40 k-points, 105-point k-mesh for the density and further k-points of its own for the field's response): 8.8 min on 16 vCPUs (AMD EPYC).", "Our DFT code, RPA@r²SCAN dielectric matrix at one q-point with its ground state (32 atoms, 2 k-points, 2,749 empty bands, 100 eV screening cutoff): 3.1 min on 16 vCPUs (AMD EPYC).", "Our DFT code, DD-RSH-CAM single point (32 atoms, 18 k-points): 4.4 min on 32 vCPUs (Intel Xeon).", "Our DFT code, DD-RSH-CAM's screened stand-in single point with band energies (32 atoms, 18 k-points, bands at 7 k-points): 7.2 min on 32 vCPUs (AMD EPYC).", "Our DFT code, r²SCAN single point (32 atoms, 18 k-points): 2.0 min on 4 vCPUs (AMD EPYC 7R43).", "Our DFT code, HSE06 single point with band energies (32 atoms, 18 k-points, bands at 7 k-points): 9.7 min on 32 vCPUs (AMD EPYC).", "Our DFT code, r²SCAN single point with band energies (32 atoms, 40 k-points, bands at 4 k-points): 44 s on 4 vCPUs (AMD EPYC 9R45).", "Our DFT code, r²SCAN DFPT Γ-point phonons, permittivity and Born charges with their ground state (32 atoms, 40 k-points, 105-point k-mesh for the density and further k-points of its own for the field's response): 8.2 min on 16 vCPUs (AMD EPYC).", "pydefect, finite-size charge corrections, 14 runs: 2 to 3 s each on 4 vCPUs, summing to 32 s.", "Its runs, timed or not, include those on the perfect crystal, and the semilocal search for the defect's structures."]}}